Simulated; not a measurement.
{"formula": "Ca7Rh2Au2", "space_group": "Imm2", "property": "Mössbauer parameters", "of": {"nucleus": "197Au"}, "method": {"name": "r²SCAN", "program": "dft", "known_error": "Those of linear gold(I) were 11 to 38% too small, and those of square-planar gold(III) up to 1.9 mm/s off, most of all where the measured one is near zero."}, "notes": ["Spin–orbit coupling is left out, which can move the gradients at and beside Au. In our tests it moved some heavy elements' by next to nothing, and Bi's in Bi₂Se₃ by over half.", "The line was fitted to shifts from −1.47 to +2.45 mm/s, so one outside that range may be further off."], "caution": "Some of these results are doubtful; see the notes after them.", "values": {"sites": {"Au1": {"isomer_shift_mm_per_s": null, "quadrupole_splitting_mm_per_s": 0.54, "Vzz_1e21_V_per_m2": 4.59, "asymmetry": 0.8, "Vzz_axis": "along a"}, "Au2": {"isomer_shift_mm_per_s": null, "quadrupole_splitting_mm_per_s": -0.63, "Vzz_1e21_V_per_m2": -5.39, "asymmetry": 0.76, "Vzz_axis": "along a"}}}, "structure": {"cell": {"a": 4.185, "b": 14.9, "c": 9.356}, "sites": [["Ca", "2a", 0, 0, 0], ["Ca", "4d", 0, 0.1216, 0.4084], ["Ca", "4d", 0, 0.3136, 0.6174], ["Ca", "4d", 0, 0.3588, 0.2428], ["Rh", "4d", 0, 0.2327, 0.9205], ["Au", "2a", 0, 0, 0.6723], ["Au", "2b", 0, 0.5, 0.7412]], "relaxed_in": "r²SCAN", "starting_structure": "a calculated one from the Alexandria database"}, "ground_state": {"method": "r²SCAN", "program": "dft", "energy_above_hull_meV_per_atom": 28, "magnetic_order": "none"}, "notes_on_the_results": {"notes": ["The parameters are for atoms at rest. Velocities are for the γ ray of 77.3 keV. The splitting has the sign of eQVzz, for the ground level's tabulated quadrupole moment Q of +547 mb (Stone, IAEA, INDC(NDS)-0833, 2021). A site's number counts its element's sites in the structure's order.", "At Au1 the isomer shift comes out as +8.29 mm/s.", "At Au2 the isomer shift comes out as +7.68 mm/s.", "At Au2, a coarser mesh of k-points changes the quadrupole splitting by 0.07 mm/s.", "By Löwdin's projections in the DFT code, Au1's d orbitals hold 9.71 electrons, and dxy + dx²−y² − (dxz + dyz)/2 − dz² is −0.02, with z along the axis of Vzz; Au2's d orbitals hold 9.70 electrons, and dxy + dx²−y² − (dxz + dyz)/2 − dz² is 0.00, with z along the axis of Vzz. These counts move charge from anions to cations, so they compare only between sites with like neighbours, and to about 0.03 electron. A positive imbalance makes Vzz more positive, but uneven p orbitals, which aren't counted, often outweigh it.", "The isomer shift is against a source in Pt, from the density at the nucleus by a straight line that is fitted to the measured shifts of 12 sites. It misses those by nearly a fifth of their range, so the shift isn't given as a value."]}, "run_times": {"this_property": ["r²SCAN single point with electric field gradients (11 atoms, 675 k-points): 2.4 min on 4 vCPUs (Intel Xeon).", "r²SCAN single point with electric field gradients on a coarser k-mesh as a check (11 atoms, 288 k-points): 46 s on 4 vCPUs (Intel Xeon).", "r²SCAN single point (11 atoms, 288 k-points): 57 s on 4 vCPUs (AMD EPYC).", "Together these used 17 vCPU-minutes."]}}